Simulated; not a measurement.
{"material": "amorphous SiO₂/largely crystalline HfO₂ with an oxide layer of 50% Lu and 50% Nd", "family": "dipole layers between amorphous silica and largely crystalline hafnia", "design": {"dopant": "Lu", "codopant": "Nd", "share": 50}, "added_cations_1e14_per_cm2": {"Lu": 3.63, "Nd": 3.63}, "method": "Learned potentials made this structure. NEP89 quenched the two films, and PET-MAD relaxed them, and then, with every mass set to 25 u, melted the middle of the stack at 5000 K, held it at 3200 K for 4.5 ps, cooled it to 1400 K in 9 ps and then to 100 K, and relaxed it. r²SCAN in our DFT code at 500 eV (PAW, Γ point, dipole correction) then relaxed it for up to 12 steps, towards 0.12 eV/Å. Atoms tagged 0 stayed where the potentials put them, and those tagged 2 moved as one body. The undoped stacks' and crystalline oxides' values were calculated beforehand in our DFT code, with the same PAW files. A threshold shift is the vacuum step of a blank, which is the same stack with a layer of HfO₂, less this stack's. The learned potential is poor for open 4f shells, so it melted La in place of Nd, and only the DFT relaxation tells the two apart. There Nd is trivalent, with its 4f electrons held in the core, so their levels are left out of the gap.", "check_against_measurements": "This method missed its check: for six elements, differences between mean shifts were 0.32 V off, where 0.25 was allowed and predicting no change gives 0.44. That supports a large change's direction, and not its size. The other quantities are unchecked. No measured shift was compared for Lu. No measured shift was compared for Nd.", "limits": "There is no silicon channel, gate metal or fixed charge, and the layer was put at the interface by hand. The potentials have no explicit long-range electrostatics. PET-MAD's energies favour large dipoles more than r²SCAN's do, so it probably exaggerates differences between layers. The slab's free faces can set its gap. The melt's height is fixed by an assumed volume for each oxide, which the added thickness mostly repeats.", "note": "This is one small glass. Its step scatters from glass to glass by 0.6 to 1.2 V, depending on the layer, so only the mean of many is a prediction. A state's shares are as our DFT code divides it among the atoms, and another division would give other shares.", "caution": "Some of these results are doubtful; see the notes after them.", "zero_of_the_shifts": "The blank only adds HfO₂ to HfO₂, which should shift nothing, yet its vacuum step lies 0.26 ± 0.05 V from that of the stack with no layer, for an unknown cause. So the zero of these shifts is unsure by about that much, and those from the blank were mostly more negative than the measured ones.", "threshold_shift_of_all_cells_V": {"mean": -0.295, "standard_error": 0.064, "cells": 128, "mean_from_the_stack_with_no_layer": -0.03}, "r2SCAN": {"vacuum_step_hafnia_less_silica_eV": -1.589, "slab_gap_eV": 4.124, "highest_filled_state_shares": {"Si": 0.0, "O": 0.95, "Hf": 0.04, "Nd": 0.0, "Lu": 0.01}, "lowest_empty_state_shares": {"Si": 0.0, "O": 0.44, "Hf": 0.54, "Nd": 0.02, "Lu": 0.0}, "threshold_shift_V": -0.503, "largest_force_left_eV_per_angstrom": 0.063, "dopants": {"Lu": {"effective_coordination_number": 4.94, "oxygen_bond_angstrom": 2.171, "share_of_its_oxygens_on_Si": 0.53, "share_of_its_oxygens_on_Hf": 0.4}, "Nd": {"effective_coordination_number": 4.99, "oxygen_bond_angstrom": 2.374, "share_of_its_oxygens_on_Si": 0.52, "share_of_its_oxygens_on_Hf": 0.43}}, "Si_O_Si_bridges": 38, "oxygens_on_one_Si": 20, "O_O_bonds": 0}, "structure_from_the_learned_potentials": {"cell_angstrom": [10.5, 10.5, 29.0], "elements": "Si O Si Si Si O O O O Si O O Si O O O O O Si O O Si O O Si Si O Si O Si O O O O Si O O Si O Si O O O Si Si O Si Si Si O Si O O O Si O O O O O O O O Si O O O O O Si O O O Hf Hf Hf Hf Hf Hf O Hf O Hf O O O O O Hf Hf O O O O Hf O O O Hf O O O O O Hf O O O O Hf Hf Hf Hf O O O O O O O O Hf O Hf O O O Hf O O O O Hf O O O O Hf O Hf O O Hf O O O Nd O Lu Nd Nd O Lu Lu O O Nd O O O Lu O O O", "tags": "11110110001110111110001100100110001001000111100100111100011001000011011112122121111121212221122221111212121121221211221111211221112211222222122211111111111111111111", "positions_angstrom": [[8.801, 7.474, 15.968], [8.473, 6.228, 14.996], [6.017, 8.993, 10.978], [2.606, 7.843, 9.266], [8.864, 7.868, 6.242], [10.025, 2.261, 11.814], [5.067, 6.196, 15.525], [5.533, 2.681, 6.579], [7.373, 4.471, 5.939], [2.384, 2.802, 8.795], [5.188, 0.614, 13.222], [8.791, 3.687, 10.286], [5.493, 5.952, 11.536], [10.433, 10.126, 8.47], [6.994, 9.642, 12.141], [8.724, 1.148, 9.702], [6.842, 8.402, 9.746], [3.266, 1.595, 9.547], [8.167, 7.571, 9.317], [9.747, 3.645, 5.291], [7.304, 3.575, 8.384], [9.928, 2.061, 5.671], [6.944, 5.731, 12.22], [0.608, 7.992, 13.352], [4.35, 5.27, 8.699], [6.373, 3.944, 7.09], [2.11, 7.486, 10.736], [0.784, 9.171, 7.458], [3.167, 4.187, 8.58], [4.509, 7.691, 15.688], [0.286, 4.922, 11.676], [6.188, 0.344, 5.561], [8.029, 0.079, 7.406], [1.421, 7.861, 8.144], [0.751, 3.428, 11.362], [2.064, 2.247, 7.332], [4.922, 0.519, 7.913], [6.812, 0.577, 12.941], [10.311, 8.581, 6.321], [8.949, 4.845, 6.072], [3.718, 6.763, 8.779], [0.917, 9.331, 19.411], [5.178, 7.646, 11.502], [8.462, 4.545, 8.938], [4.094, 0.199, 9.271], [1.906, 10.106, 6.775], [2.13, 1.106, 6.198], [8.639, 2.192, 10.912], [5.07, 1.144, 6.413], [5.334, 5.141, 7.431], [4.255, 10.181, 14.2], [3.171, 9.384, 9.168], [5.12, 10.261, 10.477], [9.352, 7.94, 10.308], [7.746, 10.481, 5.8], [3.649, 1.097, 5.615], [9.071, 6.394, 5.567], [5.235, 5.21, 10.091], [4.316, 5.371, 12.516], [9.815, 1.931, 7.3], [0.899, 1.515, 5.2], [7.538, 0.806, 14.361], [9.45, 4.824, 7.629], [9.256, 0.728, 8.239], [8.181, 7.773, 7.727], [7.981, 8.925, 5.361], [5.35, 8.348, 16.974], [7.415, 1.802, 11.936], [8.751, 1.072, 5.083], [1.8, 2.836, 16.695], [7.958, 5.953, 9.514], [1.148, 3.095, 9.814], [9.6, 9.853, 17.779], [7.093, 9.194, 23.488], [9.052, 3.64, 16.929], [8.843, 6.61, 22.389], [5.341, 1.358, 22.386], [3.139, 2.452, 19.254], [5.341, 6.608, 22.39], [7.053, 3.804, 16.83], [6.369, 7.601, 18.767], [0.729, 4.076, 16.805], [8.526, 0.234, 16.086], [3.289, 5.642, 17.576], [1.84, 10.489, 23.857], [9.157, 4.029, 18.976], [0.096, 5.201, 21.91], [1.948, 3.996, 19.626], [0.092, 9.197, 23.489], [1.841, 6.608, 22.393], [0.088, 10.451, 21.904], [8.18, 8.88, 15.484], [8.258, 7.287, 17.526], [3.59, 10.446, 21.902], [0.092, 3.944, 23.49], [7.093, 2.471, 22.098], [1.839, 2.795, 23.914], [9.295, 1.774, 17.32], [9.743, 7.994, 18.851], [1.909, 2.466, 15.137], [9.148, 6.54, 20.242], [8.843, 8.046, 23.916], [10.442, 7.703, 16.093], [5.341, 10.487, 23.859], [7.078, 0.142, 19.791], [0.093, 7.727, 22.098], [1.78, 2.933, 12.507], [6.096, 5.756, 18.076], [8.84, 10.487, 23.863], [2.902, 9.533, 19.922], [8.843, 1.359, 22.388], [3.592, 9.194, 23.487], [0.017, 0.719, 18.984], [1.842, 8.048, 23.917], [3.502, 0.395, 18.565], [5.461, 9.394, 19.356], [7.094, 10.444, 21.903], [3.591, 7.72, 22.101], [1.748, 6.449, 20.386], [8.854, 1.154, 20.125], [5.605, 1.513, 20.205], [5.032, 10.302, 17.445], [0.091, 2.479, 22.096], [4.918, 4.561, 16.906], [3.35, 3.023, 17.238], [7.093, 7.721, 22.099], [8.839, 5.237, 23.86], [3.488, 5.861, 19.589], [6.889, 0.449, 17.632], [4.874, 8.622, 14.356], [5.342, 2.795, 23.913], [3.588, 5.194, 21.907], [0.187, 5.114, 19.794], [5.402, 6.536, 20.293], [7.089, 5.195, 21.905], [3.591, 2.472, 22.099], [5.34, 5.236, 23.863], [3.59, 3.943, 23.49], [8.843, 2.795, 23.916], [1.839, 1.36, 22.385], [0.318, 6.377, 18.254], [5.342, 8.046, 23.913], [7.092, 3.943, 23.488], [1.842, 5.238, 23.869], [1.368, 1.765, 17.848], [3.408, 7.878, 19.1], [2.803, 7.352, 12.834], [2.751, 9.922, 13.697], [1.551, 6.165, 16.395], [6.846, 4.1, 19.771], [9.562, 6.771, 12.195], [4.325, 0.301, 15.692], [3.227, 3.938, 13.786], [1.08, 9.208, 14.938], [2.14, 5.526, 14.434], [9.148, 3.39, 14.879], [7.001, 4.511, 14.304], [7.903, 8.751, 19.587], [4.939, 3.689, 15.05], [2.879, 7.916, 15.814], [0.134, 2.202, 13.994], [4.602, 3.94, 19.228], [1.819, 1.174, 20.283], [10.262, 0.374, 14.986]]}, "structure_after_r2SCAN": {"cell_angstrom": [10.5, 10.5, 29.0], "elements": "Si O Si Si Si O O O O Si O O Si O O O O O Si O O Si O O Si Si O Si O Si O O O O Si O O Si O Si O O O Si Si O Si Si Si O Si O O O Si O O O O O O O O Si O O O O O Si O O O Hf Hf Hf Hf Hf Hf O Hf O Hf O O O O O Hf Hf O O O O Hf O O O Hf O O O O O Hf O O O O Hf Hf Hf Hf O O O O O O O O Hf O Hf O O O Hf O O O O Hf O O O O Hf O Hf O O Hf O O O Nd O Lu Nd Nd O Lu Lu O O Nd O O O Lu O O O", "tags": "11110110001110111110001100100110001001000111100100111100011001000011011112122121111121212221122221111212121121221211221111211221112211222222122211111111111111111111", "positions_angstrom": [[8.989, 7.76, 15.779], [8.694, 6.538, 14.765], [6.083, 9.092, 10.945], [2.604, 7.839, 9.269], [8.864, 7.868, 6.242], [10.096, 2.33, 11.768], [5.333, 6.45, 15.352], [5.533, 2.681, 6.579], [7.373, 4.471, 5.939], [2.384, 2.802, 8.795], [5.255, 0.858, 13.092], [8.861, 3.744, 10.236], [5.584, 6.051, 11.461], [10.433, 10.126, 8.47], [7.041, 9.782, 12.099], [8.768, 1.171, 9.704], [6.923, 8.494, 9.736], [3.245, 1.596, 9.553], [8.193, 7.583, 9.314], [9.747, 3.645, 5.291], [7.304, 3.575, 8.384], [9.928, 2.061, 5.671], [7.045, 5.849, 12.133], [0.784, 8.137, 13.281], [4.35, 5.27, 8.699], [6.373, 3.944, 7.09], [2.124, 7.459, 10.74], [0.784, 9.171, 7.458], [3.167, 4.187, 8.58], [4.73, 7.931, 15.5], [0.286, 4.963, 11.664], [6.188, 0.344, 5.561], [8.029, 0.079, 7.406], [1.421, 7.861, 8.144], [0.794, 3.505, 11.288], [2.064, 2.247, 7.332], [4.922, 0.519, 7.913], [6.874, 0.746, 12.846], [10.311, 8.581, 6.321], [8.949, 4.845, 6.072], [3.718, 6.763, 8.779], [1.1, 9.637, 19.225], [5.244, 7.733, 11.444], [8.448, 4.581, 8.916], [4.082, 0.208, 9.266], [1.906, 10.106, 6.775], [2.13, 1.106, 6.198], [8.71, 2.266, 10.864], [5.07, 1.144, 6.413], [5.334, 5.141, 7.431], [4.35, 10.354, 14.007], [3.172, 9.383, 9.187], [5.133, 10.316, 10.457], [9.407, 7.92, 10.272], [7.746, 10.481, 5.8], [3.649, 1.097, 5.615], [9.071, 6.394, 5.567], [5.271, 5.239, 10.069], [4.429, 5.521, 12.475], [9.815, 1.931, 7.3], [0.899, 1.515, 5.2], [7.598, 1.005, 14.256], [9.45, 4.824, 7.629], [9.256, 0.728, 8.239], [8.181, 7.773, 7.727], [7.981, 8.925, 5.361], [5.516, 8.645, 16.78], [7.451, 1.945, 11.842], [8.751, 1.072, 5.083], [1.956, 3.097, 16.556], [7.904, 5.978, 9.468], [1.119, 3.146, 9.742], [9.782, 10.148, 17.596], [7.253, 9.565, 23.267], [9.196, 3.907, 16.79], [9.003, 6.981, 22.168], [5.501, 1.73, 22.166], [3.375, 2.768, 19.11], [5.501, 6.979, 22.17], [7.204, 4.107, 16.77], [6.562, 7.953, 18.562], [0.876, 4.335, 16.635], [8.666, 0.499, 15.927], [3.458, 5.951, 17.378], [2.0, 10.86, 23.637], [9.324, 4.332, 18.818], [0.256, 5.573, 21.689], [2.148, 4.311, 19.442], [0.252, 9.568, 23.268], [2.001, 6.98, 22.173], [0.249, 10.822, 21.684], [8.342, 9.152, 15.307], [8.44, 7.567, 17.331], [3.75, 10.817, 21.682], [0.252, 4.316, 23.27], [7.253, 2.843, 21.878], [2.0, 3.166, 23.694], [9.453, 2.053, 17.147], [9.934, 8.301, 18.635], [2.058, 2.685, 15.009], [9.287, 6.855, 20.02], [9.003, 8.417, 23.695], [10.62, 8.003, 15.963], [5.501, 10.858, 23.639], [7.228, 0.5, 19.574], [0.253, 8.098, 21.878], [1.894, 3.054, 12.38], [6.271, 6.118, 17.885], [9.0, 10.859, 23.643], [3.081, 9.854, 19.728], [9.003, 1.73, 22.168], [3.752, 9.566, 23.266], [0.18, 1.012, 18.817], [2.002, 8.42, 23.696], [3.663, 0.718, 18.373], [5.624, 9.731, 19.148], [7.254, 10.816, 21.682], [3.751, 8.092, 21.881], [1.916, 6.794, 20.169], [9.004, 1.493, 19.923], [5.712, 1.849, 19.994], [5.161, 10.599, 17.238], [0.252, 2.85, 21.875], [5.092, 4.826, 16.764], [3.5, 3.323, 17.091], [7.253, 8.092, 21.879], [8.999, 5.608, 23.64], [3.662, 6.204, 19.377], [7.018, 0.755, 17.406], [5.071, 8.844, 14.156], [5.502, 3.166, 23.692], [3.748, 5.565, 21.686], [0.379, 5.414, 19.597], [5.58, 6.887, 20.086], [7.25, 5.566, 21.684], [3.751, 2.843, 21.879], [5.5, 5.607, 23.642], [3.751, 4.314, 23.27], [9.004, 3.167, 23.696], [1.999, 1.732, 22.164], [0.505, 6.659, 18.064], [5.502, 8.417, 23.693], [7.252, 4.314, 23.268], [2.002, 5.609, 23.649], [1.516, 2.023, 17.681], [3.582, 8.221, 18.874], [2.983, 7.484, 12.782], [2.895, 10.017, 13.428], [1.717, 6.42, 16.196], [7.052, 4.614, 19.539], [9.781, 6.888, 12.183], [4.312, 0.454, 15.508], [3.378, 4.044, 13.664], [1.238, 9.476, 14.746], [2.306, 5.672, 14.284], [9.19, 3.675, 14.739], [7.125, 4.856, 14.225], [8.089, 9.118, 19.359], [5.122, 3.921, 14.945], [3.088, 8.095, 15.564], [0.225, 2.486, 13.91], [4.813, 4.285, 19.021], [1.988, 1.512, 20.092], [10.397, 0.634, 14.815]]}, "notes_on_the_results": {"known_limit": "Where our DFT code holds a lanthanide's 4f shell in the core, it uses pslibrary's PAW files with an added f projector. That projector was set by agreement with VASP, so a repeat in VASP isn't wholly independent. "}, "run_times": ["melt and quench of 2 cells with the learned potential PET-MAD, 64 runs (164 atoms): 2,451 to 6,297 s each on 4 vCPUs (AMD EPYC, Intel Xeon).", "r²SCAN relaxation in our DFT code, 128 runs (164 atoms): 128 to 1,250 s each on 16 vCPUs (AMD EPYC, Intel Xeon).", "HSE06 single point in our DFT code, 4 runs (164 atoms): 422 to 1,020 s each on 16 vCPUs (AMD EPYC, Intel Xeon)."]}